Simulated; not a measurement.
{"series": "Core levels of the products of the adsorption of tBuCOOH on hydroxylated crystalline oxides", "what_changes": "the oxide", "about": "These values are gathered from the members' own records, and the series may have further members that aren't given here. A pair of members is compared in the methods that have both. The methods disagree on it if two put it in opposite orders, each by more than any stated margin, and it's otherwise too close to tell if one is within that margin. Signs are counted likewise. A percentage is null where the mean size is within the margin. Agreement between methods doesn't show that they're right.", "quantities": [{"quantity": "O 1s binding energy from the clean face's vacuum level, in eV", "methods_and_checks": ["Plane-wave PAW DFT in VASP 6.6.1, as the difference of total energies with and without a core hole, corrected on a surface for the hole's periodic images. Each functional takes the same structure, which r²SCAN+rVV10 in our DFT code relaxed, mostly from a learned potential's proposal. Each element's binding energies are tied to one measured line, so the functionals' agreement on their size shows little, and it's their changes between members that test them. The runs have a frozen core, and on our test molecules r²SCAN's 2p shifts of Al, Si, P and S were on average 6 to 7% larger than all-electron PySCF's, by up to 0.6 eV, and some metals' were off by as large a share or more. A small shift whose initial- and final-state parts nearly cancel can be off by a larger one. A member with unlike atoms of an element gives the sort that its note names. Unless the quantity names an element, that atom can be of another element from one member to the next, as the one that binds comes first. Outside metals each face has its own zero, its vacuum level, so a change of binding energy between faces includes that of their potentials, and spectra wouldn't show it as it stands. Members can differ in their site and coverage, and their own records have the known errors."], "members": [{"member": "hydroxylated monoclinic ZrO₂(-111), with 4.5 bridging OH per nm²", "note": "1s of O in C5H9O2, bonded to C, and to Zr of the surface; its sort is unchecked against measurements", "r²SCAN": 536.49, "HSE06": 536.48, "PBEsol": 536.56}, {"member": "hydroxylated monoclinic HfO₂(-111), with 2.3 terminal OH and 2.3 bridging OH per nm²", "note": "1s of O in C5H9O2, bonded to C, and to Hf of the surface; its sort is unchecked against measurements", "r²SCAN": 537.1, "HSE06": 537.08, "PBEsol": 537.13}], "agreement": {"margin": 0.1, "all methods": {"on_each_member's_sign": {"agree": 2, "disagree": 0}, "on_each_pair's_order": {"agree": 1, "disagree": 0}}, "HSE06 against r²SCAN": {"on_each_member's_sign": {"agree": 2, "disagree": 0}, "on_each_pair's_order": {"agree": 1, "disagree": 0}, "mean_difference": -0.015, "mean_absolute_difference_as_percent_of_the_mean_size": 0.0, "mean_absolute_difference_in_changes_between_members_as_percent_of_their_mean_size": 1.6}, "PBEsol against r²SCAN": {"on_each_member's_sign": {"agree": 2, "disagree": 0}, "on_each_pair's_order": {"agree": 1, "disagree": 0}, "mean_difference": 0.05, "mean_absolute_difference_as_percent_of_the_mean_size": 0.0, "mean_absolute_difference_in_changes_between_members_as_percent_of_their_mean_size": 6.6}}}, {"quantity": "shift from free tBuCOOH's O bonded to C, in eV", "methods_and_checks": ["Plane-wave PAW DFT in VASP 6.6.1, as the difference of total energies with and without a core hole, corrected on a surface for the hole's periodic images. Each functional takes the same structure, which r²SCAN+rVV10 in our DFT code relaxed, mostly from a learned potential's proposal. Each element's binding energies are tied to one measured line, so the functionals' agreement on their size shows little, and it's their changes between members that test them. The runs have a frozen core, and on our test molecules r²SCAN's 2p shifts of Al, Si, P and S were on average 6 to 7% larger than all-electron PySCF's, by up to 0.6 eV, and some metals' were off by as large a share or more. A small shift whose initial- and final-state parts nearly cancel can be off by a larger one. A member with unlike atoms of an element gives the sort that its note names. Unless the quantity names an element, that atom can be of another element from one member to the next, as the one that binds comes first. Outside metals each face has its own zero, its vacuum level, so a change of binding energy between faces includes that of their potentials, and spectra wouldn't show it as it stands. Members can differ in their site and coverage, and their own records have the known errors."], "members": [{"member": "hydroxylated monoclinic ZrO₂(-111), with 4.5 bridging OH per nm²", "note": "1s of O in C5H9O2, bonded to C, and to Zr of the surface; counted from free tBuCOOH's O bonded to C; its sort is unchecked against measurements", "r²SCAN": -1.35, "HSE06": -1.36, "PBEsol": -1.36}, {"member": "hydroxylated monoclinic HfO₂(-111), with 2.3 terminal OH and 2.3 bridging OH per nm²", "note": "1s of O in C5H9O2, bonded to C, and to Hf of the surface; counted from free tBuCOOH's O bonded to C; its sort is unchecked against measurements", "r²SCAN": -0.74, "HSE06": -0.77, "PBEsol": -0.79}], "agreement": {"margin": 0.1, "all methods": {"on_each_member's_sign": {"agree": 2, "disagree": 0}, "on_each_pair's_order": {"agree": 1, "disagree": 0}}, "HSE06 against r²SCAN": {"on_each_member's_sign": {"agree": 2, "disagree": 0}, "on_each_pair's_order": {"agree": 1, "disagree": 0}, "mean_difference": -0.02, "mean_absolute_difference_as_percent_of_the_mean_size": 1.9, "mean_absolute_difference_in_changes_between_members_as_percent_of_their_mean_size": 3.3}, "PBEsol against r²SCAN": {"on_each_member's_sign": {"agree": 2, "disagree": 0}, "on_each_pair's_order": {"agree": 1, "disagree": 0}, "mean_difference": -0.03, "mean_absolute_difference_as_percent_of_the_mean_size": 2.9, "mean_absolute_difference_in_changes_between_members_as_percent_of_their_mean_size": 6.6}}}, {"quantity": "C 1s binding energy from the clean face's vacuum level, in eV", "methods_and_checks": ["Plane-wave PAW DFT in VASP 6.6.1, as the difference of total energies with and without a core hole, corrected on a surface for the hole's periodic images. Each functional takes the same structure, which r²SCAN+rVV10 in our DFT code relaxed, mostly from a learned potential's proposal. Each element's binding energies are tied to one measured line, so the functionals' agreement on their size shows little, and it's their changes between members that test them. The runs have a frozen core, and on our test molecules r²SCAN's 2p shifts of Al, Si, P and S were on average 6 to 7% larger than all-electron PySCF's, by up to 0.6 eV, and some metals' were off by as large a share or more. A small shift whose initial- and final-state parts nearly cancel can be off by a larger one. A member with unlike atoms of an element gives the sort that its note names. Unless the quantity names an element, that atom can be of another element from one member to the next, as the one that binds comes first. Outside metals each face has its own zero, its vacuum level, so a change of binding energy between faces includes that of their potentials, and spectra wouldn't show it as it stands. Members can differ in their site and coverage, and their own records have the known errors."], "members": [{"member": "hydroxylated monoclinic ZrO₂(-111), with 4.5 bridging OH per nm²", "note": "1s of C in C5H9O2, bonded to 2 O and C; its own record has a doubt; its sort is unchecked against measurements. Its energy was slow to settle, probably as electrons drifted into a level that the hole pulls down, so every functional's value may include some or all of that transfer.", "r²SCAN": 293.07, "HSE06": 293.38, "PBEsol": 292.95}, {"member": "hydroxylated monoclinic HfO₂(-111), with 2.3 terminal OH and 2.3 bridging OH per nm²", "note": "1s of C in C5H9O2, bonded to 2 O and C; its own record has a doubt; its sort is unchecked against measurements. Its energy was slow to settle, probably as electrons drifted into a level that the hole pulls down, so every functional's value may include some or all of that transfer.", "HSE06": 293.85, "PBEsol": 293.37}]}, {"quantity": "shift from free tBuCOOH's C bonded to 2 O and C, in eV", "methods_and_checks": ["Plane-wave PAW DFT in VASP 6.6.1, as the difference of total energies with and without a core hole, corrected on a surface for the hole's periodic images. Each functional takes the same structure, which r²SCAN+rVV10 in our DFT code relaxed, mostly from a learned potential's proposal. Each element's binding energies are tied to one measured line, so the functionals' agreement on their size shows little, and it's their changes between members that test them. The runs have a frozen core, and on our test molecules r²SCAN's 2p shifts of Al, Si, P and S were on average 6 to 7% larger than all-electron PySCF's, by up to 0.6 eV, and some metals' were off by as large a share or more. A small shift whose initial- and final-state parts nearly cancel can be off by a larger one. A member with unlike atoms of an element gives the sort that its note names. Unless the quantity names an element, that atom can be of another element from one member to the next, as the one that binds comes first. Outside metals each face has its own zero, its vacuum level, so a change of binding energy between faces includes that of their potentials, and spectra wouldn't show it as it stands. Members can differ in their site and coverage, and their own records have the known errors."], "members": [{"member": "hydroxylated monoclinic ZrO₂(-111), with 4.5 bridging OH per nm²", "note": "1s of C in C5H9O2, bonded to 2 O and C; counted from free tBuCOOH's C bonded to 2 O and C; its own record has a doubt; its sort is unchecked against measurements. Its energy was slow to settle, probably as electrons drifted into a level that the hole pulls down, so every functional's value may include some or all of that transfer.", "r²SCAN": -1.51, "HSE06": -1.44, "PBEsol": -1.56}, {"member": "hydroxylated monoclinic HfO₂(-111), with 2.3 terminal OH and 2.3 bridging OH per nm²", "note": "1s of C in C5H9O2, bonded to 2 O and C; counted from free tBuCOOH's C bonded to 2 O and C; its own record has a doubt; its sort is unchecked against measurements. Its energy was slow to settle, probably as electrons drifted into a level that the hole pulls down, so every functional's value may include some or all of that transfer.", "HSE06": -0.98, "PBEsol": -1.13}]}, {"quantity": "shift from free tBuCOOH's C bonded to 4 C, in eV", "methods_and_checks": ["Plane-wave PAW DFT in VASP 6.6.1, as the difference of total energies with and without a core hole, corrected on a surface for the hole's periodic images. Each functional takes the same structure, which r²SCAN+rVV10 in our DFT code relaxed, mostly from a learned potential's proposal. Each element's binding energies are tied to one measured line, so the functionals' agreement on their size shows little, and it's their changes between members that test them. The runs have a frozen core, and on our test molecules r²SCAN's 2p shifts of Al, Si, P and S were on average 6 to 7% larger than all-electron PySCF's, by up to 0.6 eV, and some metals' were off by as large a share or more. A small shift whose initial- and final-state parts nearly cancel can be off by a larger one. A member with unlike atoms of an element gives the sort that its note names. Unless the quantity names an element, that atom can be of another element from one member to the next, as the one that binds comes first. Outside metals each face has its own zero, its vacuum level, so a change of binding energy between faces includes that of their potentials, and spectra wouldn't show it as it stands. Members can differ in their site and coverage, and their own records have the known errors."], "members": [{"member": "hydroxylated monoclinic ZrO₂(-111), with 4.5 bridging OH per nm²", "note": "1s of C in C5H9O2, bonded to 4 C; counted from free tBuCOOH's C bonded to 4 C; its sort is unchecked against measurements", "r²SCAN": -1.09, "HSE06": -1.06, "PBEsol": -1.11}, {"member": "hydroxylated monoclinic HfO₂(-111), with 2.3 terminal OH and 2.3 bridging OH per nm²", "note": "1s of C in C5H9O2, bonded to 4 C; counted from free tBuCOOH's C bonded to 4 C; its sort is unchecked against measurements", "r²SCAN": -0.69, "HSE06": -0.68, "PBEsol": -0.75}], "agreement": {"margin": 0.1, "all methods": {"on_each_member's_sign": {"agree": 2, "disagree": 0}, "on_each_pair's_order": {"agree": 1, "disagree": 0}}, "HSE06 against r²SCAN": {"on_each_member's_sign": {"agree": 2, "disagree": 0}, "on_each_pair's_order": {"agree": 1, "disagree": 0}, "mean_difference": 0.02, "mean_absolute_difference_as_percent_of_the_mean_size": 2.2, "mean_absolute_difference_in_changes_between_members_as_percent_of_their_mean_size": 5.0}, "PBEsol against r²SCAN": {"on_each_member's_sign": {"agree": 2, "disagree": 0}, "on_each_pair's_order": {"agree": 1, "disagree": 0}, "mean_difference": -0.04, "mean_absolute_difference_as_percent_of_the_mean_size": 4.5, "mean_absolute_difference_in_changes_between_members_as_percent_of_their_mean_size": 10.0}}}, {"quantity": "shift from free tBuCOOH's C bonded to 3 H and C, in eV", "methods_and_checks": ["Plane-wave PAW DFT in VASP 6.6.1, as the difference of total energies with and without a core hole, corrected on a surface for the hole's periodic images. Each functional takes the same structure, which r²SCAN+rVV10 in our DFT code relaxed, mostly from a learned potential's proposal. Each element's binding energies are tied to one measured line, so the functionals' agreement on their size shows little, and it's their changes between members that test them. The runs have a frozen core, and on our test molecules r²SCAN's 2p shifts of Al, Si, P and S were on average 6 to 7% larger than all-electron PySCF's, by up to 0.6 eV, and some metals' were off by as large a share or more. A small shift whose initial- and final-state parts nearly cancel can be off by a larger one. A member with unlike atoms of an element gives the sort that its note names. Unless the quantity names an element, that atom can be of another element from one member to the next, as the one that binds comes first. Outside metals each face has its own zero, its vacuum level, so a change of binding energy between faces includes that of their potentials, and spectra wouldn't show it as it stands. Members can differ in their site and coverage, and their own records have the known errors."], "members": [{"member": "hydroxylated monoclinic ZrO₂(-111), with 4.5 bridging OH per nm²", "note": "1s of C in C5H9O2, bonded to 3 H and C; counted from free tBuCOOH's C bonded to 3 H and C (the mean of 3 such atoms, at 290.60 eV in r²SCAN, which lie from 290.44 to 290.69); its sort is unchecked against measurements", "r²SCAN": -0.83, "HSE06": -0.81, "PBEsol": -0.86}, {"member": "hydroxylated monoclinic HfO₂(-111), with 2.3 terminal OH and 2.3 bridging OH per nm²", "note": "1s of C in C5H9O2, bonded to 3 H and C; counted from free tBuCOOH's C bonded to 3 H and C (the mean of 3 such atoms, at 290.60 eV in r²SCAN, which lie from 290.44 to 290.69); its sort is unchecked against measurements", "r²SCAN": -0.59, "HSE06": -0.57, "PBEsol": -0.65}], "agreement": {"margin": 0.1, "all methods": {"on_each_member's_sign": {"agree": 2, "disagree": 0}, "on_each_pair's_order": {"agree": 1, "disagree": 0}}, "HSE06 against r²SCAN": {"on_each_member's_sign": {"agree": 2, "disagree": 0}, "on_each_pair's_order": {"agree": 1, "disagree": 0}, "mean_difference": 0.02, "mean_absolute_difference_as_percent_of_the_mean_size": 2.8, "mean_absolute_difference_in_changes_between_members_as_percent_of_their_mean_size": 0.0}, "PBEsol against r²SCAN": {"on_each_member's_sign": {"agree": 2, "disagree": 0}, "on_each_pair's_order": {"agree": 1, "disagree": 0}, "mean_difference": -0.045, "mean_absolute_difference_as_percent_of_the_mean_size": 6.3, "mean_absolute_difference_in_changes_between_members_as_percent_of_their_mean_size": 12.5}}}, {"quantity": "shift from the substrate's own line, of a surface atom that the species has changed, in eV", "methods_and_checks": ["Plane-wave PAW DFT in VASP 6.6.1, as the difference of total energies with and without a core hole, corrected on a surface for the hole's periodic images. Each functional takes the same structure, which r²SCAN+rVV10 in our DFT code relaxed, mostly from a learned potential's proposal. Each element's binding energies are tied to one measured line, so the functionals' agreement on their size shows little, and it's their changes between members that test them. The runs have a frozen core, and on our test molecules r²SCAN's 2p shifts of Al, Si, P and S were on average 6 to 7% larger than all-electron PySCF's, by up to 0.6 eV, and some metals' were off by as large a share or more. A small shift whose initial- and final-state parts nearly cancel can be off by a larger one. A member with unlike atoms of an element gives the sort that its note names. Unless the quantity names an element, that atom can be of another element from one member to the next, as the one that binds comes first. Outside metals each face has its own zero, its vacuum level, so a change of binding energy between faces includes that of their potentials, and spectra wouldn't show it as it stands. Members can differ in their site and coverage, and their own records have the known errors."], "members": [{"member": "hydroxylated monoclinic ZrO₂(-111), with 4.5 bridging OH per nm²", "note": "3d5/2 of surface Zr bonded to 7 O, and to O of the species; its sort is unchecked against measurements", "r²SCAN": 0.56, "HSE06": 0.6, "PBEsol": 0.52}, {"member": "hydroxylated monoclinic HfO₂(-111), with 2.3 terminal OH and 2.3 bridging OH per nm²", "note": "4f7/2 of surface Hf bonded to 6 O, and to O of the species; its sort is unchecked against measurements", "r²SCAN": 0.11, "HSE06": 0.12, "PBEsol": 0.1}], "agreement": {"margin": 0.1, "all methods": {"on_each_member's_sign": {"agree": 1, "disagree": 0, "too_close_to_tell": 1}, "on_each_pair's_order": {"agree": 1, "disagree": 0}}, "HSE06 against r²SCAN": {"on_each_member's_sign": {"agree": 2, "disagree": 0}, "on_each_pair's_order": {"agree": 1, "disagree": 0}, "mean_difference": 0.025, "mean_absolute_difference_as_percent_of_the_mean_size": 7.5, "mean_absolute_difference_in_changes_between_members_as_percent_of_their_mean_size": 6.7}, "PBEsol against r²SCAN": {"on_each_member's_sign": {"agree": 1, "disagree": 0, "too_close_to_tell": 1}, "on_each_pair's_order": {"agree": 1, "disagree": 0}, "mean_difference": -0.025, "mean_absolute_difference_as_percent_of_the_mean_size": 7.5, "mean_absolute_difference_in_changes_between_members_as_percent_of_their_mean_size": 6.7}}}]}